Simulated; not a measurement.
{"formula": "Ac(SH)S", "space_group": "P2_1/c", "property": "orbital make-up of the electronic states", "method": {"name": "r²SCAN+rVV10, with Löwdin's projections of the states", "program": "our DFT code", "known_error": "In our tests on 61 crystals, our DFT code and VASP agreed within 0.05 eV on a centre and 1 point on a share nine times in ten, but another choice of orbitals often changes a share by 10 to 60% of itself, and typically moves a centre by 0.1 eV, or by 0.3 for an early metal's d and 0.7 for a metal's p."}, "notes": ["Our DFT code projects the states on free atoms' orbitals, made orthogonal by Löwdin's method, and our own script averages over energy, so counts and shares are approximate.", "A shell's centre is the mean energy of the middle 80% of its filled states, over all its element's atoms, and its marks are the means around their 10% and 90% points. Its count includes its share of the bonds, so a formally empty shell has one too.", "Energies are from the valence-band top, and states are counted down to −12 eV, or −17 for Ac 6d and S 3p. A shell may have gaps between its marks, so its centre is a mean and needn't be a level. Weight in a distant band can pull a mark far out, and the centre too.", "The shares of the highest filled and the lowest empty state are means over any states that are degenerate with them. Those within 0.3 eV can differ, since a flatter band nearby can outweigh that state.", "The rest of the states lies in shells that aren't named, such as most elements' outer s, or in no orbital, as between the atoms. Most metals' empty p shells aren't projected on, so their neighbours' counts and shares take in part of that weight.", "The d shell of Ac is wide enough to take in part of the neighbours' states, so its weight in the filled states can be too high.", "The f shell of Ac is empty in the free atom, so its count is mixed in from other states, and its weight in the filled states depends much on the projection.", "r²SCAN puts the empty f levels of Ac too low, so their share of the lowest empty states can be too high.", "The values leave out spin–orbit coupling.", "The remaining notes are on the crystal's structure and ground state.", "The gap in r²SCAN+rVV10 is typically 20 to 30% too narrow, by our tests."], "values": {"filled_shells": {"Ac 6d": {"electrons_per_atom": 1.7, "centre_eV": null, "lower_mark_eV": null, "upper_mark_eV": -0.7}, "Ac 5f": {"electrons_per_atom": 0.4, "centre_eV": -1.84, "lower_mark_eV": -8.8, "upper_mark_eV": -0.3}, "H 1s": {"electrons_per_atom": 0.6, "centre_eV": -4.64, "lower_mark_eV": -8.7, "upper_mark_eV": -3.1}, "S 3p": {"electrons_per_atom": 4.6, "centre_eV": -1.5, "lower_mark_eV": -4.2, "upper_mark_eV": -0.3}}, "shares_within_0.3_eV_of_the_valence_band_top_percent": {"S 3p": 88, "Ac 5f": 5, "Ac 6d": 4, "the rest": 3}, "shares_within_0.3_eV_of_the_conduction_band_bottom_percent": {"Ac 6d": 81, "Ac 5f": 7, "S 3p": 7, "H 1s": 1, "the rest": 5}, "shares_of_the_highest_filled_state_percent": {"S 3p": 91, "Ac 5f": 5, "Ac 6d": 2, "the rest": 3}, "shares_of_the_lowest_empty_state_percent": {"Ac 6d": 85, "Ac 5f": 6, "S 3p": 5, "H 1s": 1, "the rest": 4}}, "structure": {"cell": {"a": 7.371, "b": 9.446, "c": 5.864, "beta": 102.28}, "sites": [["Ac", "4e", 0.2168, 0.091, 0.3014], ["H", "4e", 0.3428, 0.726, 0.8584], ["S", "4e", 0.0924, 0.1095, 0.7715], ["S", "4e", 0.4741, 0.6562, 0.7732]], "relaxed_in": "r²SCAN+rVV10", "starting_structure": "a calculated one from the Alexandria database"}, "ground_state": {"method": "r²SCAN+rVV10", "program": "our DFT code", "energy_above_hull_meV_per_atom": 89, "magnetic_order": "none"}, "notes_on_the_results": {"notes": ["Part of Ac 6d lies far down, among the s bands, which pull its lower mark down to −11.6 eV, and can pull its centre too, which comes out at −3.08 eV, so neither is given as a value."]}, "run_times": {"this_property": ["Our DFT code, r²SCAN+rVV10 single point with density of states (16 atoms, 60 k-points, 480-point k-mesh for the density of states): 1.9 min on 16 vCPUs (Intel Xeon)."]}}